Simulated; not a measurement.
{"formula": "CsMgPuTe3", "space_group": "Cmcm", "property": "electric field gradients and quadrupole couplings", "method": {"name": "r²SCAN+rVV10", "program": "dft", "known_error": "In our tests on 74 crystals, none a known magnet or with a U, 83 quadrupole couplings lay typically 10% from the measured ones, but small ones can be far off, and in four salts with nearly degenerate d orbitals Fe's Mössbauer splittings were mostly 1.6 to 3 times too large."}, "notes": ["The gradients are for atoms at rest. Vzz is the tensor's principal value of largest size. A coupling is the size of eQVzz/h, for the isotope's tabulated quadrupole moment Q (Stone, IAEA, INDC(NDS)-0833, 2021). A site's number counts its element's sites in the structure's order.", "Spin–orbit coupling is left out, which can move the gradients at and beside Pu and Te. In our tests it moved some heavy elements' by next to nothing, and Bi's in Bi₂Se₃ by over half.", "The gradients are those of the magnetic state, whose order, uneven filling of the orbitals or slight distortion can give a site a gradient or an asymmetry that the structure's symmetry forbids. Where it makes a site's atoms differ, the largest is given. An NQR line leaves out the hyperfine field of that order, which would split it.", "The remaining notes are on the crystal's structure and ground state.", "A partly filled 5f shell has several states in r²SCAN, and a calculation can end in one that is up to 0.1 eV per atom above the lowest, with another gap and another ranking of the magnetic orders.", "r²SCAN+rVV10 can choose the wrong magnetic order, or give one to a crystal that really has none."], "caution": "Some of these results are doubtful; see the notes after them.", "structure": {"cell": {"a": 4.594, "b": 16.567, "c": 12.078}, "sites": [["Cs", "4c", 0, 0.256, 0.25], ["Mg", "4c", 0, 0.5394, 0.25], ["Pu", "4a", 0, 0, 0], ["Te", "4c", 0, 0.9396, 0.25], ["Te", "8f", 0, 0.375, 0.5541]], "relaxed_in": "r²SCAN+rVV10", "starting_structure": "a calculated one from the Open Quantum Materials Database"}, "values": {"sites": {"Cs": {"Vzz_1e21_V_per_m2": 2.3, "asymmetry": 0.12, "isotope": "133Cs", "quadrupole_coupling_size_MHz": 0.19, "highest_NQR_line_MHz": 0.041}, "Mg": {"Vzz_1e21_V_per_m2": -0.95, "asymmetry": 0.0, "Vzz_axis": "along c", "isotope": "25Mg", "quadrupole_coupling_size_MHz": 4.56, "highest_NQR_line_MHz": 1.37}, "Pu": {"Vzz_1e21_V_per_m2": null}, "Te1": {"Vzz_1e21_V_per_m2": 9.47, "asymmetry": 0.92}, "Te2": {"Vzz_1e21_V_per_m2": 8.98, "asymmetry": 0.06}}}, "ground_state": {"method": "r²SCAN+rVV10", "program": "dft", "energy_above_hull_meV_per_atom": 0, "magnetic_order": "ferromagnetic"}, "notes_on_the_results": {"notes": ["In 10²¹ V/m², Vzz comes out as +11.2 (asymmetry 0.64) at Pu. That isn't given as a value, since the f shell may be partly filled, and this calculation can't be relied on for which of its orbitals are filled.", "Where the asymmetry is near 1, Vzz's sign and axis say little.", "The remaining notes are on the crystal's structure and ground state.", "The ground state's moments on plutonium are the spins alone, without the orbital moments that spin–orbit coupling brings. The real moments on plutonium, and their order, may be quite different, or they may vanish.", "The gap depends on the magnetic order: on the k-points of the final runs in r²SCAN+rVV10, an order with opposed spins at +2.6 meV per Pu has a gap about 0.4 eV wider than the given order's.", "In r²SCAN+rVV10, a gap as narrow as this crystal's is often half the real one, or less."]}, "run_times": {"this_property": ["r²SCAN+rVV10 single point with electric field gradients (12 atoms, 96 k-points, spin-polarised): 50 s on 16 vCPUs (AMD EPYC)."]}}